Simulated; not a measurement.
{"formula": "BaGa(BO3)F2", "space_group": "P6_3/m", "property": "point defect", "of": {"defect": "Mg on Ga's site"}, "method": {"name": "DD-RSH-CAM supercell at one k-point, with the atoms held where r²SCAN left them after a search in PBEsol, and corrected for its size", "program": "VASP 6.6.1, with our DFT code for the band gap and the permittivities, and pydefect 0.10.1 for the correction", "known_error": "Four deep acceptors' levels were 0.4 to 1.2 eV deeper than measured."}, "notes": ["Charges from +1 to −1 were calculated, in a supercell of 64 atoms whose images lie 9.6 Å apart. There, at one mean-value k-point, away from Γ, VASP relaxed six defect structures with PBEsol, and then, with r²SCAN, the best at each charge that the defect held. A relaxation stops, often at its first step in the second functional, once it is predicted to gain under 4 meV more in the first or 8 meV in the second, and that gain is counted. One that runs out of steps may have up to 50 meV left. The size correction (after Kumagai and Oba) uses a static permittivity of 9.4 to 10.1 by axis.", "Only the nearest neighbours are listed, so longer bonds may be left out.", "In our tests on nine oxides of Zn, Cd or main-group metals, DD-RSH-CAM's gap was always wider than the measured one, by 0.7 eV on average. So this gap may be too wide, and levels may lie nearer one edge or both than is given.", "The remaining notes are on the crystal's structure and ground state.", "The gap in r²SCAN is typically 20 to 30% too narrow, by our tests."], "caution": "Some of these results are doubtful; see the notes after them.", "structure": {"cell": {"a": 4.894, "c": 9.579}, "sites": [["Ba", "2b", 0, 0, 0], ["Ga", "2c", "1/3", "2/3", 0.25], ["B", "2d", "2/3", "1/3", 0.25], ["O", "6h", 0.3753, 0.0652, 0.25], ["F", "4f", "1/3", "2/3", 0.0457]], "relaxed_in": "r²SCAN", "starting_structure": "a measured one from the Crystallography Open Database"}, "values": {"host_band_gap_eV": 9.69, "stable_charges": [0, -1], "further_charges_may_be_stable": true, "transition_levels": [{"charges": "0/-1", "above_valence_band_eV": 2.93, "below_conduction_band_eV": 6.75}]}, "ground_state": {"method": "r²SCAN", "program": "our DFT code", "energy_above_hull_meV_per_atom": 0, "magnetic_order": "none"}, "notes_on_the_results": {"notes": ["VASP then ran DD-RSH-CAM on three of the defect's structures and on the perfect cell, with the atoms held. Those are the states that were stable in r²SCAN or might become so, and the hybrid hasn't tested any other charge. The valence-band top is the perfect cell's highest level, moved by r²SCAN's step from its k-point to the true top, and the gap of 9.7 eV is DD-RSH-CAM's by our DFT code. DD-RSH-CAM's share of exact exchange falls from 100% at short range to 35% at long range, which is the inverse of the crystal's electronic permittivity, and is half way between at 0.3 Å.", "As the Fermi level rises through the gap, the defect's charge goes from 0 to −1. (0/−1) lies 2.93 eV above the valence-band top and 6.75 eV below the conduction-band bottom. No positive state was found to be stable in the gap (but no starting structure put a second hole into the first one's distortion).", "Counting from the valence-band top, the study from r²SCAN's energies, in HSE06's gap of 7.2 eV, has (0/−1) at 2.13 eV. That puts (0/−1) 5.08 eV below HSE06's conduction-band bottom. That study's energy at a charge of 0 isn't plain r²SCAN's, whose self-interaction tends to spread a carrier. The trapped hole's energy is taken from its orbital, as calculated in the same structure without that carrier.", "At a charge of −1, it has 3 O at 1.96 Å and 2 F at 2.00 Å, where Ga had 3 O at 1.86 Å and 2 F at 1.96 Å. At a charge of 0, with one unpaired electron and 76% of the atoms' spin on one O, it has 3 O at 1.93 to 2.11 Å and 2 F at 1.94 Å, where Ga had 3 O at 1.86 Å and 2 F at 1.96 Å.", "At a charge of 0, DD-RSH-CAM leaves a force of 1.7 eV/Å, net of any in the perfect cell, on an atom, so that state might gain up to some tenths of an eV by relaxing. With self-interaction taken out, the study in r²SCAN traps a hole 2.13 eV from the valence-band top, at a charge of 0. Methods can differ by half an eV or more on such a carrier, even on one structure."]}, "run_times": {"this_property": ["Our DFT code, r²SCAN DFPT permittivity and Born charges with their ground state (16 atoms, 75 k-points, further k-points of its own for the field's response): 8 s on 16 vCPUs (AMD EPYC).", "Our DFT code, RPA@r²SCAN dielectric matrix at one q-point with its ground state (16 atoms, 4 k-points, 829 empty bands, 150 eV screening cutoff): 12 s on 16 vCPUs (AMD EPYC).", "Our DFT code, DD-RSH-CAM single point (16 atoms, 32 k-points): 23 s on 16 vCPUs (AMD EPYC).", "Our DFT code, DD-RSH-CAM's screened stand-in single point with band energies (16 atoms, 32 k-points, bands at 1 k-point): 32 s on 16 vCPUs (AMD EPYC).", "Our DFT code, r²SCAN single point (16 atoms, 75 k-points): 12 s on 4 vCPUs (AMD EPYC).", "Our DFT code, HSE06 single point with band energies (16 atoms, 32 k-points, bands at 1 k-point): 29 s on 16 vCPUs (AMD EPYC).", "Our DFT code, r²SCAN single point with band energies (16 atoms, 108 k-points, bands at 4 k-points): 19 s on 4 vCPUs (Intel Xeon).", "Our DFT code, r²SCAN DFPT Γ-point phonons, permittivity and Born charges with their ground state (16 atoms, 75 k-points, further k-points of its own for the field's response): 20 s on 16 vCPUs (AMD EPYC).", "pydefect, finite-size charge corrections, 12 runs: 2 to 3 s each on 4 vCPUs, summing to 29 s.", "Its runs, timed or not, include those on the perfect crystal, and the semilocal search for the defect's structures."]}}